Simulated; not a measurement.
{"formula": "Ba3(AsO4)2", "space_group": "R-3m", "property": "elastic stiffness", "method": {"name": "r²SCAN, from the stresses under strains of about 1% with the atoms relaxed, at 0 K", "program": "dft", "known_error": "In our tests of r²SCAN on semiconductors and insulators without moments, the bulk modulus was typically 6% from the measured one (167 crystals), and the shear modulus 4%, mostly too high (57)."}, "notes": ["The constants are the independent ones, in Voigt's notation, with x along a and y in the plane of a and b.", "The first three moduli are a polycrystal's, as Hill's means of Reuss's and Voigt's bounds, and they give the sound speeds and the Debye temperature. The hydrostatic bulk modulus is a single crystal's, in the limit of zero pressure. The minimum conductivity is Cahill's estimate of what vibrations alone would carry in the same solid fully disordered, at high temperature, and isn't the crystal's.", "An elastically stable crystal can still have unstable vibrations.", "The remaining notes are on the crystal's structure and ground state.", "The gap in r²SCAN is typically 20 to 30% too narrow, by our tests."], "structure": {"cell": {"a": 5.783, "c": 21.291}, "sites": [["Ba", "3a", 0, 0, 0], ["Ba", "6c", 0, 0, 0.2061], ["As", "6c", 0, 0, 0.4071], ["O", "6c", 0, 0, 0.3279], ["O", "18h", 0.1595, 0.8405, 0.5659]], "relaxed_in": "r²SCAN", "starting_structure": "a measured one from the Crystallography Open Database"}, "values": {"bulk_modulus_GPa": 77.8, "shear_modulus_GPa": 36.3, "young_modulus_GPa": 94.3, "poisson_ratio": 0.3, "elastically_stable": true, "elastic_constants_GPa": {"C11": 118, "C12": 52.4, "C13": 51.7, "C33": 159, "C44": 37.2, "C14": -7.2}, "density_g_per_cm3": 5.57, "hydrostatic_bulk_modulus_GPa": 77.1, "bulk_modulus_bounds_GPa": [77.1, 78.5], "shear_modulus_bounds_GPa": [35.3, 37.3], "universal_anisotropy_index": 0.3, "bulk_over_shear_modulus": 2.14, "young_moduli_along_x_y_z_GPa": [85.9, 85.9, 128], "linear_compressibilities_along_x_y_z_per_TPa": [4.94, 4.94, 3.07], "longitudinal_sound_speed_km_per_s": 4.76, "transverse_sound_speed_km_per_s": 2.55, "mean_sound_speed_km_per_s": 2.85, "debye_temperature_K": 338, "minimum_lattice_thermal_conductivity_W_per_m_K": 0.87}, "measured": ["Measured: density 5.6 g/cm³ (trigonal).", "Measured: density 5.612 g/cm³ (trigonal)."], "ground_state": {"method": "r²SCAN", "program": "dft", "energy_above_hull_meV_per_atom": 0, "magnetic_order": "none"}, "run_times": {"this_property": ["r²SCAN relaxation in a fixed cell for the elastic constants, 4 runs (13 atoms, 108 k-points): from 9 s (4 steps) to 13 s (5 steps) on 16 vCPUs (AMD EPYC), summing to 46 s.", "r²SCAN relaxation in a fixed cell for the elastic constants (13 atoms, 108 k-points, 2 steps): 11 s on 4 vCPUs (AMD EPYC).", "Together these used 13 vCPU-minutes."]}}